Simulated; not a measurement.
{"formula": "TlAgSrF6", "space_group": "P4_2nm", "property": "orbital make-up of the electronic states", "method": {"name": "r²SCAN, with Löwdin's projections of the states", "program": "our DFT code", "known_error": "In our tests on 61 crystals, our DFT code and VASP agreed within 0.05 eV on a centre and 1 point on a share nine times in ten, but another choice of orbitals often changes a share by 10 to 60% of itself, and typically moves a centre by 0.1 eV, or by 0.3 for an early metal's d and 0.7 for a metal's p."}, "notes": ["Our DFT code projects the states on free atoms' orbitals, made orthogonal by Löwdin's method, and our own script averages over energy, so counts and shares are approximate.", "A shell's centre is the mean energy of the middle 80% of its filled states, over all its element's atoms, and its marks are the means around their 10% and 90% points. Its count includes its share of the bonds, so a formally empty shell has one too.", "What a shell has below the lowest energy that is counted, as in the 2s bands of N, O and F, is left out, so its count can be short.", "Energies are from the valence-band top, and states are counted down to −12 eV, or −17 for Tl 6s. A shell may have gaps between its marks, so its centre is a mean and needn't be a level. Weight in a distant band can pull a mark far out, and the centre too.", "The shares of the highest filled and the lowest empty state are means over any states that are degenerate with them. Those within 0.3 eV can differ, since a flatter band nearby can outweigh that state.", "The empty d shell of Sr is projected on for the shares, and not for the counts.", "The d shell of Sr is wide enough to take in part of the neighbours' states, so its weight in the filled states can be too high.", "These states are calculated without spin–orbit coupling, which would split Tl 6p.", "The remaining notes are on the crystal's structure and ground state.", "r²SCAN puts Cu's and Ag's filled d levels too high, so such a compound's gap is typically 1 to 2 eV too narrow, and can close."], "caution": "Some of these results are doubtful; see the notes after them.", "values": {"filled_shells": {"Tl 6s": {"electrons_per_atom": 0.6, "centre_eV": -6.7, "lower_mark_eV": -6.8, "upper_mark_eV": -5.5}, "Tl 6p": {"electrons_per_atom": 0.5, "centre_eV": -4.61, "lower_mark_eV": -5.0, "upper_mark_eV": -3.4}, "Ag 4d": {"electrons_per_atom": 9.9, "centre_eV": -0.71, "lower_mark_eV": -2.3, "upper_mark_eV": -0.1}, "F 2p": {"electrons_per_atom": 5.7, "centre_eV": -3.68, "lower_mark_eV": -5.2, "upper_mark_eV": -2.9}}, "shares_within_0.3_eV_of_the_valence_band_top_percent": {"Ag 4d": 81, "F 2p": 16, "Tl 6s": 1, "the rest": 2}, "shares_within_0.3_eV_of_the_conduction_band_bottom_percent": {"Tl 6s": 36, "F 2p": 19, "the rest": 44}, "shares_of_the_highest_filled_state_percent": {"Ag 4d": 79, "F 2p": 19, "the rest": 1}, "shares_of_the_lowest_empty_state_percent": {"Tl 6s": 34, "F 2p": 16, "the rest": 50}}, "structure": {"cell": {"a": 5.354, "c": 11.09}, "sites": [["Tl", "2a", 0, 0, 0], ["Ag", "2a", 0, 0, 0.3352], ["Sr", "2a", 0, 0, 0.667], ["F", "4c", 0.1853, 0.1853, 0.8485], ["F", "4c", 0.186, 0.186, 0.1502], ["F", "4c", 0.2136, 0.2136, 0.5049]], "relaxed_in": "r²SCAN", "starting_structure": "a calculated one from the Alexandria database"}, "ground_state": {"method": "r²SCAN", "program": "our DFT code", "energy_above_hull_meV_per_atom": 80, "magnetic_order": "none"}, "notes_on_the_results": {"notes": ["The rest of the states lies in shells that aren't named, such as most elements' outer s, or in no orbital, as between the atoms. At the conduction-band bottom it is so large that the named shells are a poor description. Most metals' empty p shells aren't projected on, so their neighbours' counts and shares take in part of that weight."]}, "run_times": {"this_property": ["Our DFT code, r²SCAN single point with density of states, 2 runs (18 atoms, 75 k-points, 605-point k-mesh for the density of states): 41 to 44 s each on 16 vCPUs (Intel Xeon).", "Of these, the runs added for the analysis of the shells (methods run: r²SCAN) used 12 vCPU-minutes.", "Of these, the runs added for the analysis of the band edges (methods run: r²SCAN) used 11 vCPU-minutes.", "A calculation may also rest on runs that weren't added for it."]}}